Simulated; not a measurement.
{"formula": "RbAgPu2Cl8", "space_group": "P2/m", "property": "relaxed structure and formation energy", "method": {"name": "r²SCAN+rVV10", "program": "dft", "known_error": "On compounds of Pa to Cm in our tests, with or without rVV10, it missed over 50 measured formation enthalpies by 0.07 to 0.08 eV per atom and 147 volumes by 2.2% on average."}, "notes": ["The values with spin–orbit coupling rest on a further run, with no atom moved and the spins started along c. All the others leave it out. With Pa to Cm we haven't tested the coupling's effect on the formation energy against measurement, and it can differ much between functionals and between programs.", "The hull is built from a list of measured and predicted phases of these elements, in the same method. Most of those were relaxed by a learned potential and then loosely by DFT, which in a few left the potential's cell as it was.", "In our tests the cohesive energies of 22 transition metals missed by 0.4 eV per atom on average, and a compound carries its elements' errors in proportion.", "In our tests the cohesive energies of Th to Cm missed by up to 1 eV per atom.", "The density takes Pu's mass number as 244.", "A label such as Cl1 counts that element's sites, in the structure's order.", "The formation energy is relative to bcc Rb, fcc Ag, distorted δ-Pu (not its usual form, antiferromagnetic in r²SCAN+rVV10, unlike the real metal) and Cl₂ molecules.", "Our list of phases has no other structure of this formula, so none was compared.", "A partly filled 5f shell has several states in r²SCAN, and a calculation can end in one that is up to 0.1 eV per atom above the lowest, with another gap and another ranking of the magnetic orders.", "The moments on plutonium are the spins alone, without the orbital moment, which opposes the spin and is usually as large or larger. The real moments on plutonium, and their order, may be quite different, or they may vanish. With five 5f electrons plutonium's real moment is about 1 μB at most, and with six it is zero, so a larger spin here doesn't mean a larger real moment.", "Plutonium has no stable isotope, so this crystal is radioactive.", "With spin–orbit coupling a gap in r²SCAN+rVV10 is usually too narrow, so it needn't be nearer the real one than the gap without.", "r²SCAN+rVV10 can choose the wrong magnetic order, or give one to a crystal that really has none."], "structure": {"cell": {"a": 6.715, "b": 8.653, "c": 6.223, "beta": 95.37}, "sites": [["Rb", "1a", 0, 0, 0], ["Ag", "1b", 0, 0.5, 0], ["Pu", "2l", 0.5, 0.2588, 0.5], ["Cl", "2m", 0.2744, 0, 0.599], ["Cl", "2n", 0.2702, 0.5, 0.6295], ["Cl", "4o", 0.2688, 0.2836, 0.1297]], "relaxed_in": "r²SCAN+rVV10", "before_relaxation": {"source": "a calculated one from the Alexandria database", "space_group": "P2/m", "cell": {"a": 6.765, "b": 8.572, "c": 6.864, "beta": 95.8}, "sites": [["Rb", "1a", 0, 0, 0], ["Ag", "1b", 0, 0.5, 0], ["Pu", "2l", 0.5, 0.2583, 0.5], ["Cl", "2m", 0.2941, 0, 0.6266], ["Cl", "2n", 0.2881, 0.5, 0.6409], ["Cl", "4o", 0.2523, 0.2841, 0.1723]]}}, "values": {"formation_energy_eV_per_atom": -2.093, "energy_above_hull_meV_per_atom": 99, "cohesive_energy_eV_per_atom": 3.92, "band_gap_eV": 1.08, "gap_is_direct": true, "least_direct_gap_eV": 1.08, "density_g_per_cm3": 4.45, "volume_Å3_per_atom": 30.0, "magnetic_order": "antiferromagnetic", "kind_of_order_is_decided_in_this_method": true, "net_moment_μB_per_formula_unit": 0.0, "formation_energy_with_spin_orbit_eV_per_atom": -2.073, "band_gap_with_spin_orbit_eV": 0.9, "dimensions_of_bonding": 3, "is_polar": false, "nearest_neighbours_Å": {"Pu–Cl": 2.66, "Ag–Cl": 2.67, "Rb–Cl": 3.11}, "neighbours": {"Rb": "8 Cl (4 at 3.11, 2 at 3.24 and 2 at 4.00 Å)", "Ag": "6 Cl (4 at 2.67 and 2 at 3.06 Å) [AgCl₆ octahedron, uneven bonds, angles 78 to 102°]", "Pu": "6 Cl (2 at 2.66, 2 at 2.76 and 2 at 2.80 Å) [PuCl₆ octahedron, angles 74 to 102°]", "Cl1": "2 Pu at 2.80 Å (106° apart) and 2 Rb at 3.24 and 4.00 Å", "Cl2": "2 Pu at 2.76 Å (98° apart) and 1 Ag at 3.06 Å", "Cl3": "1 Pu at 2.66 Å, 1 Ag at 2.67 Å and 1 Rb at 3.11 Å"}, "lowest_mixture_of_other_formulas": [{"formula": "PuCl3", "space_group": "P6_3/m", "share_of_atoms": 0.5, "formation_energy_eV_per_atom": -2.514, "structure_is_from": "the Materials Project"}, {"formula": "Rb2PuCl5", "space_group": "Pnma", "share_of_atoms": 0.333, "formation_energy_eV_per_atom": -2.468, "structure_is_from": "the Materials Project"}, {"formula": "AgCl", "space_group": "Fm-3m", "share_of_atoms": 0.167, "formation_energy_eV_per_atom": -0.673, "structure_is_from": "the Materials Project"}], "energy_above_that_mixture_meV_per_atom": 99}, "notes_on_the_results": {"notes": ["DFT reaches this structure both by itself and after a learned potential has taken the relaxation's first steps. No distortion of lower symmetry was looked for, except any that an order of spins or orbitals brings, so the crystal may be unstable against one.", "The lowest orders that were compared lie within 1 meV per magnetic atom of each other, so in this method the crystal would order only below about 10 K, if at all, unless other pairs of spins couple more strongly.", "Through its 6 Cl, Ag shares corners with 8 Pu. Through its 6 Cl, Pu shares edges with 2 Pu, and corners with 4 Ag. That count leaves out Rb.", "The band gap is direct, at the zone-boundary point k = (0.5, 0, 0). The valence bands are as high at Γ, to within 0.01 eV. r²SCAN puts the filled 5f levels of plutonium too high and the empty ones too low, so the real gap may be much wider than r²SCAN's, as it was by 1.5 to 2 eV in our tests of three dioxides. Here k is in the reciprocal axes of the conventional cell."]}, "run_times": {"relaxation_and_ground_state": ["The learned potential PET-OMat, first guess at the structure, which DFT may not use (12 atoms): 10 s on 4 vCPUs (AMD EPYC).", "r²SCAN+rVV10 single point, 5 runs (12 atoms, spin-polarised): from 64 s (32 k-points, light settings) to 2.6 min (36 k-points) on 4 vCPUs (Intel Xeon), summing to 8.2 min.", "r²SCAN+rVV10 single point, 27 runs (spin-polarised): from 13 s (24 atoms, 16 k-points, light settings) to 1.8 min (24 atoms, 30 k-points, light settings) on 16 vCPUs, summing to 19 min.", "r²SCAN+rVV10 relaxation, 5 runs (12 atoms, spin-polarised): from 45 s (36 k-points, 2 steps) to 11 min (60 k-points, 23 steps) on 16 vCPUs, summing to 17 min.", "r²SCAN+rVV10 single point with band energies, 3 runs (12 atoms, spin-polarised): from 45 s (16 k-points, bands at 13 k-points) to 2.2 min (108 k-points, bands at 28 k-points) on 16 vCPUs, summing to 3.7 min.", "r²SCAN+rVV10+SOC single point with band energies, 2 runs (12 atoms, 16 k-points): 3.0 min (bands at 13 k-points) and 15 min (with a search for the band edges over many further k-points) on 16 vCPUs (Intel Xeon).", "Together these used 16 vCPU-hours."]}}